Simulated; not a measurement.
{"fragment": "CH3CH2OH", "formula": "C2H6O", "covered_by": "CH2CHCHCH2*, 2 in the cell, or 2.0 a nm²", "face": "Ru(0001)", "about": "Part of a network of reactions for the thermal atomic layer deposition of Ru on itself. The slab was cut from the crystal at rev-vdW-DF2's lattice (a = 2.711, c = 4.276 Å), and is 6.4 Å thick, with its lowest 50% of atoms held. In rev-vdW-DF2's tests of this slab with Cl, CO and an adatom, a finer k-mesh than the energies' moved an energy of adsorption by up to 0.01 eV (0.5%), a wider cell (where the site was the same) by 0.01 eV (0.6%), and more held layers by 0.07 eV (3.3%), where the percentages are of those energies' mean size.", "method": "Plane-wave PAW DFT in our DFT code. rev-vdW-DF2 made the structures and vibrations, from starts that learned potentials proposed, and r²SCAN+rVV10, optB88-vdW and RPBE are single points on those structures. optB88-vdW is close kin to rev-vdW-DF2, so their agreement shows little. RPBE has no dispersion, so it binds large fragments too weakly, to the slab and to each other. A star marks what is adsorbed. Energies are electronic, with no zero-point energy unless they say so. PET-MAD ran with D3 dispersion. The slab is Ru64, with its lowest 32 atoms held, in a cell of 1.02 nm² by 25 Å, with a dipole correction. Its k-mesh is 2×2 shifted for structures and 3×3 shifted for energies, which are extrapolated from a Gaussian smearing of 0.2 eV. Each energy had a search for lower electronic states. rev-vdW-DF2's also tested for a magnet, and the other methods have spin only where it found one. In a bond or a structure the slab's atoms are marked (s) and the layer's (l), and z is from the slab's highest atom under the layer alone. Atoms count as bonded within 1.22 times the sum of their covalent radii plus 0.1 Å, and hollows of different stacking aren't told apart. Wavenumbers are with the slab held still, so by the reduced mass the stretch of a bond to one of its atoms is too low, by up to about half where that atom is much the lighter. The layer is held still too, so the stretch of a heavy atom's bond to one of its light atoms can be several times too low. The layer's copies are spectators, and whatever the equation names is added to them. Every structure has that same count, which stay whole on the slab but are arranged anew, and its energy is taken against the layer alone, as its own search arranged it, which needn't be the lowest way. What is added can squeeze the spectators into the rest of a small cell, which can cost more than on a wide face at this coverage. Only a metal atom that is added, bare or in a complex, may bond to spectators, and not if one of its ligands is their like. Any other bond to one counts as another species, and so as another step. Whether such a layer would form, or last at a process's temperature, isn't tested here.", "the_layer_alone_in_rev-vdW-DF2": {"copies_by_their_bonds": {"C to 1 Ru (×2); C to 2 Ru; C to 3 Ru": 2}}, "known_errors": ["Against 9 binding energies of H, O and small molecules on Ru, Rh and Ir, derived from measurements, the mean absolute error was 0.33 eV (29% of the mean size) in rev-vdW-DF2, 0.49 (43%) in r²SCAN+rVV10, 0.33 (29%) in optB88-vdW and 0.29 (25%) in RPBE. In rev-vdW-DF2, all of them were too strong. RPBE's error is mostly that of NH₃ and two alkanes, which it binds too weakly or not at all. In rev-vdW-DF2, 7 differences between them of over 0.2 eV (0.61 on average) were 25% off, and 100% had the right sign. So rev-vdW-DF2 missed our pass mark (0.2 eV and 25%, with differences under 50% off and 85% right in sign). Trends between faces are barely tested. No measured case had a halogen, a precursor or a large ligand, or was on Mo or a compound.", "That check is of clean faces. Among spectators only two values were checked, water's binding among O on Ru and CO's barrier to burning among O on Rh (with 0.44 of a layer, against the measured 0.5), and the mean absolute error was 0.18 eV (20% of the mean size) in rev-vdW-DF2, 0.33 (37%) in r²SCAN+rVV10, 0.18 (21%) in optB88-vdW and 0.27 (30%) in RPBE. These are too few for a pass.", "A lower arrangement may exist. A fragment that is no step's reactant has seldom had such a start.", "Of 161 random states and tops on covered faces, a search twice as long from another seed found one lower by over 0.1 eV for 29 (18%), by 1.12 eV at most, and only a higher one for 25. It found one for 1 of the 2 that had none.", "In 14 random cases with no spin in the narrower cells, VASP's r²SCAN+rVV10 gave the saddles' heights over their two ends within 0.008 eV of this program's on average (1.0% of their mean size), and 0.04 eV at worst."], "search": "The learned potential PET-MAD relaxed 72 starts, and then 32 changes to the lowest. Another learned potential relaxed the lowest again. DFT relaxed 5 of the proposed structures.", "reaction": "CH3CH2OH(g) → CH3CH2OH*", "its_energy_eV": {"covered": {"rev-vdW-DF2": -0.63, "r²SCAN+rVV10": -0.74, "optB88-vdW": -0.73, "RPBE": 0.23, "range": "0.97 eV, 167% of their mean size (0.11 eV without RPBE)", "signs": "differ, but only by RPBE's"}, "clean": {"rev-vdW-DF2": -0.83, "r²SCAN+rVV10": -1.02, "optB88-vdW": -0.88, "RPBE": -0.03}}, "rise_from_the_clean_face_eV": {"rev-vdW-DF2": 0.2, "r²SCAN+rVV10": 0.28, "optB88-vdW": 0.14, "RPBE": 0.25, "range": "0.14 eV, 64% of their mean size (0.14 eV without RPBE)", "signs": "agree"}, "in_rev-vdW-DF2": {"bonded": "no bond to the slab", "bonded_on_the_clean_face": "O to 1 Ru", "bonds_to_the_slab_Å": "none, and the nearest contact is 2.39 Å", "own_bonds_Å": {"C1–H2": 1.1, "C1–H3": 1.1, "C1–H4": 1.1, "C1–C5": 1.51, "C5–H6": 1.11, "C5–H7": 1.1, "C5–O8": 1.45, "O8–H9": 0.99}, "bader_charge_e": -0.05, "bader_charges_e": {"C1": 0.02, "H2": 0.0, "H3": 0.01, "H4": 0.0, "C5": 0.45, "H6": 0.01, "H7": 0.0, "O8": -1.06, "H9": 0.52}, "work_function_eV": {"the_layer_alone": 3.98, "with_it": 3.67}, "wavenumbers_cm-1": "49 60 94 109 146 186 271 400 526 780 844 999 1032 1123 1200 1245 1344 1377 1416 1425 1440 2822 2886 2935 2979 3012 3292", "to_the_nearest_spectators_Å": ["H9–H(l) 2.61", "O8–H(l) 2.63"], "structure_Å": "C1 0.00 0.00 3.54; H2 -0.72 0.57 4.15; H3 -0.53 -0.38 2.65; H4 0.35 -0.86 4.13; C5 1.15 0.89 3.14; H6 0.78 1.74 2.51; H7 1.68 1.30 4.01; O8 2.09 0.11 2.36; H9 2.86 0.69 2.11; H(l) 5.23 -0.39 2.22; H(l) 2.60 -2.47 2.35"}, "notes": ["CH3CH2OH* is bound differently on the clean face (O to 1 Ru), so the two faces' values are of unlike states."], "run_times": ["a search for a fragment's layers with the learned potential PET-MAD (124 atoms): 1,649 s on 16 vCPUs (AMD EPYC).", "anneals by molecular dynamics, and relaxations with a learned potential, and not DFT (84 atoms): 85 s on one shared H100.", "relaxations with a learned potential, and not DFT, 2 runs (84 to 93 atoms): 1 to 2 s each on one shared H100.", "rev-vdW-DF2 relaxation of a slab in our DFT code, 9 runs (84 to 93 atoms): 66 to 337 s each on 16 vCPUs (AMD EPYC, Intel Xeon).", "rev-vdW-DF2 single point on a slab in our DFT code, with a search for lower electronic states, 4 runs (84 to 93 atoms): 29 to 431 s each on 16 vCPUs (AMD EPYC, Intel Xeon).", "a search for a fragment's poses with the learned potential PET-MAD (73 atoms): 153 s on 16 vCPUs (AMD EPYC).", "a search for a fragment's poses among spectators with the learned potential PET-MAD (93 atoms): 561 s on 16 vCPUs (Intel Xeon).", "r²SCAN+rVV10 single point on a slab in our DFT code, with a search for lower electronic states, 2 runs (84 to 93 atoms): 136 to 225 s each on 16 vCPUs (AMD EPYC).", "optB88-vdW single point on a slab in our DFT code, with a search for lower electronic states, 2 runs (84 to 93 atoms): 49 to 66 s each on 16 vCPUs (AMD EPYC, Intel Xeon).", "RPBE single point on a slab in our DFT code, with a search for lower electronic states, 2 runs (84 to 93 atoms): 37 to 53 s each on 16 vCPUs (AMD EPYC, Intel Xeon).", "rev-vdW-DF2 force constants of an adsorbate by finite differences in our DFT code, 2 runs (93 atoms): 468 to 531 s each on 16 vCPUs (AMD EPYC)."]}